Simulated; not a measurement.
{"kind": "a ferroelectric domain wall in a random alloy", "material": "Zn₀.₅₀₀Mg₀.₅₀₀O", "phase": "wurtzite (P6₃mc), whose non-polar parent has flat hexagonal layers. That phase is assumed, and needn't be the stable one, nor switch in practice", "condition": "on its own relaxed lattice", "wall": "180° wall on (10-10), the zigzag inversion boundary IDB*", "method": "Plane-wave PAW DFT at 0 K, with no applied field and no zero-point energy, in the DFT code, whose builds are named with the runs below. The main method is r²SCAN+rVV10, on whose forces the structures were relaxed. The periodic cell has 216 sites and two walls, and is 25 Å long. It holds one random arrangement (number 3), with the guests spread evenly over the planes, and its lattice is the single domain's, relaxed in the host's shape. The wall's energy is the mean of four walls, from two cells in which the domains have changed places, so that the alloy's local preference for either domain cancels. One wall was then put at four places, 2.8 Å apart, which climbing elastic bands join, with the wall held flat, so that all the rows of atoms in one plane reverse together. A wall that moves row by row meets lower barriers. The learned potential PET-MAD proposed starts and steps. It relaxed 6 shaken copies of each single domain, 11 of each place of the wall and several starting paths for each band, and DFT tried the lowest. A copy of a single domain in which a row had reversed wasn't counted, though in a rich alloy one can be lower. The values in r²SCAN, PBEsol, LDA and HSE06 are single points on the main method's structures, stretched as each one's lattice of the pure host is, which tend to agree better than separate relaxations would. In a rich alloy the pure host's stretch leaves the other methods under stress. The DFT code's energies are on a shifted 2×2×1 k-mesh, at a cutoff of 540 eV (510 in HSE06). Its search for lower electronic states was on for each of those points, which were closed shells, without spin.", "numerical_checks": "One arrangement in a small cell is only a sample. Along one series of AlScN the wall's energy strayed from a smooth trend by up to about 20%. Barriers hold only for the cell that is named, since in AlN eight lone defects' effects on one changed by 100% of their mean size, on average, in a cell of twice the area.", "series": ["The 180° wall on (10-10), the zigzag inversion boundary IDB*, in ZnO alloyed with Mg, in arrangement 3, changing the share of its Zn that is replaced", "The 180° wall on (10-10), the zigzag inversion boundary IDB*, in ZnO with about 50% of its Zn replaced, in arrangement 3, changing the guests"], "lab_check": "No measured barrier or binding energy was found, nor any directly measured wall energy, so those are unchecked. The main method met five of six marks on walls' structure and gap, which were set beforehand. At GaN's (10-10) wall one domain's Ga layers lie 7.5 pm along c from the other's N layers, against a measured 8 ± 1 (7% less), and the wall expands by 4.7 pm, against 0 ± 4, which is the miss (1.7% of the planes' spacing; Labat et al., doi:10.1021/acsnano.5b03857). That plane is lower than (11-20), as is seen. The gap there is unchanged within 0.4%, where luminescence suggests a fall of 0.55% (arXiv:1607.04036). That met its mark only barely, so small changes of a gap shouldn't be trusted. In GaN with 31% Sc, the steps between facing columns are 2% larger for the metals, and 15% smaller for N, than those imaged in a film that its authors modelled at that share (arXiv:2312.08645).", "wall_energy_mJ_per_m2": {"r²SCAN+rVV10": 158, "r²SCAN": 146, "PBEsol": 144, "LDA": 165, "HSE06": 130}, "mean_barrier_of_the_three_steps_in_both_directions_mJ_per_m2": {"r²SCAN+rVV10": 221, "r²SCAN": 218, "PBEsol": 209, "LDA": 232, "HSE06": 216}, "agreement": "The methods agree on the sign of the wall's energy, and span 21% of the largest value. The methods agree on the sign of the mean barrier to one step of the wall, and span 10% of the largest value.", "frame": "The wall lies in the xy plane, with the domain A above it and B below, and a step moves it upwards, so that B grows. From the non-polar parent, A's cations are shifted against its anions towards +x, and B's towards −x, and at a 90° wall both towards +z as well. A row is a line of atoms along x.", "steps": [{"band": 1, "cations_in_the_rows_that_reverse": {"Mg": 6, "Zn": 6}, "barrier_upwards_and_downwards_eV": {"r²SCAN+rVV10": [1.279, 1.294], "r²SCAN": [1.263, 1.278], "PBEsol": [1.207, 1.219], "LDA": [1.313, 1.319], "HSE06": [1.258, 1.268]}}, {"band": 2, "cations_in_the_rows_that_reverse": {"Mg": 6, "Zn": 6}, "barrier_upwards_and_downwards_eV": {"r²SCAN+rVV10": [1.532, 1.504], "r²SCAN": [1.522, 1.493], "PBEsol": [1.451, 1.432], "LDA": [1.559, 1.553], "HSE06": [1.505, 1.478]}}, {"band": 3, "cations_in_the_rows_that_reverse": {"Zn": 6, "Mg": 6}, "barrier_upwards_and_downwards_eV": {"r²SCAN+rVV10": [1.327, 1.353], "r²SCAN": [1.32, 1.344], "PBEsol": [1.255, 1.289], "LDA": [1.367, 1.402], "HSE06": [1.322, 1.349]}}], "in_r²SCAN+rVV10": {"lattice_Å": {"a": 3.247, "c": 5.132}, "shift_between_the_domains_as_a_share_of_the_pure_host's": 0.941, "wall's_area_in_the_cell_Å2": 100.0, "pure_host's_wall_energy_mJ_per_m2": 185, "bonds_and_charges": {"about": "An ion's neighbours are the counter-ions within 1.27 times the mean of its three shortest bonds.", "in_a_single_domain": {"Mg": {"ions_by_number_of_neighbours": {"4": 54}, "shortest_mean_longest_bond_Å": [1.948, 1.962, 1.979], "least_and_most_Bader_charge": [1.73, 1.74]}, "O": {"least_and_most_Bader_charge": [-1.72, -1.3]}, "Zn": {"ions_by_number_of_neighbours": {"4": 54}, "shortest_mean_longest_bond_Å": [1.958, 1.974, 1.994], "least_and_most_Bader_charge": [1.26, 1.28]}}, "within_2.9_Å_of_the_walls": {"Mg": {"ions_by_number_of_neighbours": {"4": 24}, "shortest_mean_longest_bond_Å": [1.934, 1.959, 2.004], "least_and_most_Bader_charge": [1.73, 1.74]}, "O": {"least_and_most_Bader_charge": [-1.63, -1.3]}, "Zn": {"ions_by_number_of_neighbours": {"4": 24}, "shortest_mean_longest_bond_Å": [1.94, 1.974, 2.051], "least_and_most_Bader_charge": [1.27, 1.28]}}}}, "gap_on_the_k-mesh,_which_misses_Γ,_in_a_single_domain_and_with_the_walls_eV": {"r²SCAN+rVV10": [3.07, 3.08], "HSE06": [4.27, 4.25]}, "structure_in_r²SCAN+rVV10": {"about": "The atoms within 2.9 Å of the plane where the domains were joined, in Å.", "cell": [[10.265, 0.0, 0.0], [0.0, 9.741, 0.0], [0.02, 1.643, 25.416]], "atoms": ["Mg -0.237 6.482 -1.895", "O 2.884 6.488 -1.886", "Mg -0.238 0.021 -1.895", "O 2.879 -0.006 -1.899", "Zn -0.273 3.216 -1.879", "O 2.925 3.242 -1.910", "Zn 4.872 6.501 -1.873", "O 8.062 6.490 -1.892", "Zn 4.864 -0.033 -1.895", "O 8.058 -0.006 -1.912", "Mg 4.888 3.257 -1.895", "O 8.005 3.238 -1.917", "Zn 2.312 8.116 -0.969", "O 0.266 8.120 -0.971", "Mg 2.363 1.636 -0.965", "O 0.362 1.618 -0.974", "Zn 2.331 4.838 -0.977", "O 0.286 4.856 -0.962", "Mg 7.492 8.118 -0.978", "O 5.492 8.114 -0.966", "Zn 7.456 1.604 -1.003", "O 5.404 1.616 -0.971", "Mg 7.483 4.867 -0.981", "O 5.484 4.870 -0.990", "Mg 0.366 8.117 0.985", "O 2.365 8.123 0.999", "Mg 0.370 1.637 0.986", "O 2.374 1.609 0.991", "Zn 0.366 4.869 1.008", "O 2.406 4.874 0.984", "Zn 5.551 8.116 1.004", "O 7.585 8.110 0.981", "Zn 5.516 1.621 0.989", "O 7.554 1.616 0.965", "Zn 5.503 4.866 0.973", "O 7.536 4.873 0.970", "Mg 2.972 9.742 1.902", "O -0.195 9.749 1.904", "Zn 2.957 3.229 1.895", "O -0.185 3.244 1.926", "Mg 2.979 6.503 1.887", "O -0.197 6.499 1.919", "Mg 8.100 9.741 1.909", "O 4.944 9.735 1.912", "Zn 8.096 3.260 1.892", "O 4.947 3.245 1.905", "Mg 8.099 6.471 1.904", "O 4.950 6.494 1.911"]}, "run_times": ["r²SCAN+rVV10 relaxation of the unit cell, with starts or steps proposed by the learned potential PET-MAD, and its Berry phases (4 atoms): 22 s on 8 vCPUs (AMD EPYC).", "r²SCAN+rVV10 relaxations and elastic bands of a clean wall in the DFT code, with starts or steps proposed by the learned potential PET-MAD (36 atoms): 310 s on 8 vCPUs (AMD EPYC).", "r²SCAN+rVV10 single points, with a search for lower electronic states (36 atoms): 49 s on 8 vCPUs (AMD EPYC).", "r²SCAN+rVV10 relaxations of the alloy's two single domains, in the DFT code, with starts or steps proposed by the learned potential PET-MAD (216 atoms): 255 s on 16 vCPUs (Intel Xeon).", "r²SCAN+rVV10 relaxations of the alloy with the wall at one place, in the DFT code, with starts or steps proposed by the learned potential PET-MAD, 5 runs (216 atoms): 246 to 276 s each on 16 vCPUs (AMD EPYC, Intel Xeon).", "r²SCAN+rVV10 elastic bands of one step of the wall, in the DFT code, with starts or steps proposed by the learned potential PET-MAD, 3 runs (216 atoms): 1,238 to 1,415 s each on 16 vCPUs (AMD EPYC, Intel Xeon).", "r²SCAN+rVV10 single points, with a search for lower electronic states (216 atoms): 947 s on 16 vCPUs (Intel Xeon).", "r²SCAN relaxation of the unit cell, with starts or steps proposed by the learned potential PET-MAD, and its Berry phases (4 atoms): 23 s on 8 vCPUs (AMD EPYC).", "r²SCAN single points, with a search for lower electronic states (216 atoms): 491 s on 16 vCPUs (AMD EPYC).", "PBEsol relaxation of the unit cell, with starts or steps proposed by the learned potential PET-MAD, and its Berry phases (4 atoms): 19 s on 8 vCPUs (AMD EPYC).", "PBEsol single points, with a search for lower electronic states (216 atoms): 389 s on 16 vCPUs (AMD EPYC).", "LDA relaxation of the unit cell, with starts or steps proposed by the learned potential PET-MAD, and its Berry phases (4 atoms): 22 s on 8 vCPUs (AMD EPYC).", "LDA single points, with a search for lower electronic states (216 atoms): 428 s on 16 vCPUs (Intel Xeon).", "HSE06 relaxation of the unit cell, with starts or steps proposed by the learned potential PET-MAD (4 atoms): 25 s on 8 vCPUs (AMD EPYC).", "HSE06 single points, with a search for lower electronic states (216 atoms): 12,275 s on 32 vCPUs (Intel Xeon)."]}